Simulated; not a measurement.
{"formula": "BaSr2Sn6", "space_group": "P6/mmm", "property": "barrier to an atom's migration", "of": {"atom": "Sn", "mechanism": "interstitial", "path": "the easiest"}, "method": {"name": "a search for hops in the learned potential PET-MAD, which gave no path to be calculated in r²SCAN", "program": "UPET 0.3.1 and ASE 3.30", "known_error": "For self-interstitials in our tests, plain r²SCAN was within 0.06 eV of the measured barrier in four pure metals, and 0.8 eV above it in platinum."}, "notes": ["Within one search, any second potential only recalculates the energies, with no atom moved, and its figures aren't given here.", "The values leave out spin–orbit coupling."], "values": {"barrier_eV": null}, "structure": {"cell": {"a": 8.707, "c": 4.682}, "sites": [["Ba", "1a", 0, 0, 0], ["Sr", "2c", "1/3", "2/3", 0], ["Sn", "6k", 0.336, 0, 0.5]], "relaxed_in": "r²SCAN", "starting_structure": "a calculated one from the Alexandria database"}, "ground_state": {"method": "r²SCAN", "program": "dft", "energy_above_hull_meV_per_atom": 127, "magnetic_order": "none"}, "notes_on_the_results": {"notes": ["No barrier is given, since in the learned potential PET-MAD the atoms round the interstitial rearrange too far for it to be followed from site to site, which can be a sign that the crystal itself is unstable. That rests on structures that the potential relaxed and DFT didn't."]}, "run_times": {"this_property": ["The learned potential PET-MAD, relaxations and nudged elastic bands for an interstitial's hops, unfinished (55 atoms): 72 s on 16 vCPUs (AMD EPYC)."]}}